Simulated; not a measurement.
{"formula": "SrGdCoO4", "space_group": "I4mm", "property": "refractive index and optical absorption", "method": {"name": "r²SCAN+U by independent particles, moved to HSE06's gap, without excitons, local fields, phonons or spin–orbit coupling", "program": "dft", "known_error": "In our test on pyrite, in which so large a shift was set by d levels, this method put the edge of absorption over 1 eV too high."}, "notes": ["In a magnet one shift for all transitions is crude, and those within an ion's own shell, which colour many such crystals, are missing. Its magnetic order, with its orbitals, has less symmetry than the given structure, and so adds to any difference between polarisations. Domains, or warmth, would average that part out. r²SCAN+U misplaces the f levels of Gd, so the transitions from or to them are unreliable.", "The onsets share the error of HSE06's gap. In our tests on eight compounds of Cr, Fe, Co or Ni without moments, HSE06's gap was always wider than the measured one, by 0.5 to 2.3 eV, about as much as it lay above plain r²SCAN's.", "The remaining notes are on the crystal's structure and ground state.", "In our tests on oxides, the gap in r²SCAN with a U missed measured ones by 0.5 eV on average, and was about as often too wide as too narrow.", "r²SCAN+U can choose the wrong magnetic order, or give one to a crystal that really has none."], "caution": "Some of these results are doubtful; see the notes after them.", "values": {"refractive_index_at_long_wavelengths": 2.21, "electronic_permittivity": 4.9, "refractive_index_at_589_nm": 2.31, "refractive_index_at_589_nm_by_polarisation": {"across c": 2.3, "along c": 2.34}, "birefringence_at_long_wavelengths": 0.054, "birefringence_at_589_nm": 0.042, "abbe_number": 15, "onset_of_direct_absorption_at_1_per_μm_eV": 3.39, "onset_above_band_gap_eV": 0.25, "onset_of_direct_absorption_at_10_per_μm_eV": 3.6, "direct_absorption_at_589_nm_per_μm": 0, "efficiency_of_an_ideal_solar_cell_0.5_μm_thick_by_direct_absorption_percent": 1.8}, "structure": {"cell": {"a": 3.759, "c": 12.006}, "sites": [["Sr", "2a", 0, 0, 0], ["Gd", "2a", 0, 0, 0.2801], ["Co", "2a", 0, 0, 0.6398], ["O", "2a", 0, 0, 0.4714], ["O", "2a", 0, 0, 0.8016], ["O", "4b", 0, 0.5, 0.1528]], "relaxed_in": "r²SCAN+U (U = 2.3 eV on Co)", "starting_structure": "a calculated one from the Materials Project"}, "ground_state": {"method": "r²SCAN+U", "program": "dft", "energy_above_hull_meV_per_atom": 18, "magnetic_order": "antiferromagnetic"}, "notes_on_the_results": {"notes": ["The shift to HSE06's gap, of 1.02 eV, is probably set by d or f levels. It would then be false for the other transitions, and this spectrum far from the real one.", "Every transition is moved up by 1.02 eV, which makes the least direct gap 3.15 eV, as in HSE06. That is also its band gap.", "The transition across r²SCAN+U's least direct gap is forbidden or nearly so: its Kane energy 2|p|²/m is under 0.01 eV. The first transition at that point whose mean Kane energy is 1 eV or more lies 0.62 eV higher.", "Some polarisation reaches 1 per μm at 3.35 eV, and at 3.50 eV all of them do, a spread of 0.14 eV. By axis, it is first reached at 3.36 eV across c and 3.50 eV along c.", "Up to 10 eV, the mean ε₂, smoothed by 0.1 eV, has peaks of 4.1 at 3.9 eV, 3.5 at 4.6 eV, 3.8 at 6.7 eV and 6.0 at 7.7 eV.", "Sunlight (AM1.5G) offers 1.2 mA/cm² above the band gap of 3.15 eV, of which a film 500 nm thick on a mirror, with no reflection at its front, absorbs 0.7. With only the radiative loss of a perfect absorber with that gap, a film's efficiency would be 1.8%.", "If this gap lies between the filled and the empty d levels of Co, HSE06 may overstate it, since in pyrite it sets such levels over 1 eV farther apart than GW does (Zhang and Jiang, 2021, Front. Chem. 9, 747972). The onsets would then be too high, and the index too low.", "The remaining notes are on the crystal's structure and ground state.", "Learned potentials relaxed some other structures of this formula and put them higher, and DFT didn't calculate them, so one may still be lower."]}, "run_times": {"this_property": ["HSE06 single point with band energies (14 atoms, 48 k-points, bands at 7 k-points, spin-polarised): 92 s on 16 vCPUs (AMD EPYC).", "r²SCAN+U single point with independent-particle optics (14 atoms, 270 k-points, 135-point k-mesh for the optics, 152 bands, k·p interpolation between the k-points, spin-polarised): 3.7 min on 16 vCPUs (Intel Xeon).", "r²SCAN+U single point with independent-particle optics (14 atoms, 270 k-points, 1 k-point for the optics, 64 empty bands, spin-polarised): 4.2 min on 16 vCPUs (AMD EPYC).", "Together these used 2.5 vCPU-hours."]}}